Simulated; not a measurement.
{"formula": "Al2Si4O11", "space_group": "P-1", "property": "band gap", "method": {"name": "HSE06, without phonons or spin–orbit coupling, but for the values that name the coupling", "program": "dft"}, "values": {"band_gap_eV": 6.12, "gap_type": "direct", "valence_top_at": "Γ", "conduction_bottom_at": "Γ", "least_direct_gap_eV": 6.12, "band_gap_with_spin_orbit_eV": 6.12}, "structure": {"cell": {"a": 5.181, "b": 5.188, "c": 9.363, "alpha": 85.86, "beta": 79.26, "gamma": 61.36}, "sites": [["Al", "2i", 0.1879, 0.1873, -0.0002], ["Si", "2i", 0.2325, 0.5103, 0.7021], ["Si", "2i", 0.4128, 0.137, 0.2993], ["O", "1a", 0, 0, 0], ["O", "2i", 0.0612, 0.2811, 0.3687], ["O", "2i", 0.1163, 0.4895, 0.8749], ["O", "2i", 0.3998, 0.1813, 0.6319], ["O", "2i", 0.4612, 0.6431, 0.6755], ["O", "2i", 0.449, 0.0757, 0.1259]], "relaxed_in": "r²SCAN+rVV10", "starting_structure": "a measured one from the Crystallography Open Database"}, "ground_state": {"method": "r²SCAN+rVV10", "program": "dft", "energy_above_hull_meV_per_atom": 55, "band_gap_eV": 4.84, "magnetic_order": "none"}, "notes_on_the_results": {"notes": ["Spin–orbit coupling doesn't change the gap in r²SCAN on this structure, and so is taken not to change HSE06's."], "on_the_method": {"known_error": "In our tests on 19 crystals other than halides to which it gave over 6 eV, HSE06 missed the measured gap, mostly an edge of absorption, by 0.65 eV on average, and was usually too narrow."}}, "run_times": {"this_property": ["HSE06 single point with band energies (17 atoms, 30 k-points, bands at 1 k-point): 42 s on 16 vCPUs (AMD EPYC).", "r²SCAN single point (17 atoms, 60 k-points): 6 s on 4 vCPUs (AMD EPYC).", "r²SCAN single point (17 atoms, 196 k-points): 9 s on 16 vCPUs (Intel Xeon).", "r²SCAN single point with band energies (17 atoms, 60 k-points, bands at 132 k-points): 9 s on 16 vCPUs (AMD EPYC).", "r²SCAN single point with band energies (17 atoms, 60 k-points, bands at 7 k-points): 9 s on 4 vCPUs (AMD EPYC).", "r²SCAN+SOC single point with band energies (17 atoms, 60 k-points, with a search for the band edges): 2.2 min on 16 vCPUs (Intel Xeon).", "Together these used 52 vCPU-minutes.", "Of these, the runs added for a study of the band edges with spin–orbit coupling used 41 vCPU-minutes."]}}